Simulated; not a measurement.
{"formula": "Al3RhS6", "space_group": "R-3", "property": "refractive index and optical absorption", "method": {"name": "r²SCAN by independent particles, moved to HSE06's gap, without excitons, local fields, phonons or spin–orbit coupling", "program": "dft", "known_error": "In our tests on 54 crystals with direct gaps over 1.2 eV, it missed the refractive index measured below the gap by 3% on average, while Abbe numbers were about a quarter too high, and absorption near the edge was often only half the measured."}, "notes": ["The onsets share the error of HSE06's gap. In our tests on 13 compounds of Ru, Rh or Os without moments, to which it gave under 2.3 eV, HSE06's gap was always wider than the measured one, by 0.35 eV on average.", "Coordinates of k are in the reciprocal axes of the conventional cell.", "The remaining notes are on the crystal's structure and ground state.", "The gap in r²SCAN is typically 20 to 30% too narrow, by our tests."], "values": {"refractive_index_at_long_wavelengths": 2.92, "electronic_permittivity": 8.55, "refractive_index_at_589_nm": 3.43, "refractive_index_at_589_nm_by_polarisation": {"across c": 3.25, "along c": 3.77}, "birefringence_at_long_wavelengths": 0.307, "birefringence_at_589_nm": 0.517, "abbe_number": null, "onset_of_direct_absorption_at_1_per_μm_eV": 2.2, "onset_above_band_gap_eV": 0.26, "onset_of_direct_absorption_at_10_per_μm_eV": 2.5, "direct_absorption_at_589_nm_per_μm": 0, "efficiency_of_an_ideal_solar_cell_0.5_μm_thick_by_direct_absorption_percent": 15.8}, "structure": {"cell": {"a": 6.007, "c": 16.823}, "sites": [["Al", "3a", 0, 0, 0], ["Al", "6c", 0, 0, 0.3194], ["Rh", "3b", 0, 0, 0.5], ["S", "18f", 0.0122, 0.3204, 0.5883]], "relaxed_in": "r²SCAN", "starting_structure": "a calculated one from the Alexandria database"}, "ground_state": {"method": "r²SCAN", "program": "dft", "energy_above_hull_meV_per_atom": 81, "magnetic_order": "none"}, "notes_on_the_results": {"notes": ["Every transition is moved up by 0.86 eV, which makes the least direct gap 2.19 eV, as in HSE06. The band gap in HSE06 is 1.94 eV, and without phonons nothing is absorbed between the two.", "The transition across r²SCAN's least direct gap, at a point near k = (0.37, −0.25, 1.2), is weak: its Kane energy 2|p|²/m is 0.10 eV, as a mean over polarisations (0.06 across c and 0.16 along c). The first transition at that point whose mean Kane energy is 1 eV or more lies 1.46 eV higher.", "The polarisations' onsets lie close together: their spread, from where one reaches 1 per μm to where all do, is 0.02 eV.", "Up to 9 eV, the mean ε₂, smoothed by 0.1 eV, has a peak of 14 at 3.6 eV.", "The mean index rises by 0.5825 from 656 to 486 nm, for an Abbe number of 4.2, which doesn't count, since the crystal absorbs at or near those wavelengths.", "Sunlight (AM1.5G) offers 16.0 mA/cm² above the band gap of 1.94 eV, of which a film 500 nm thick on a mirror, with no reflection at its front, absorbs 10.6 by direct transitions. With only the radiative loss of a perfect absorber with that gap, a film's efficiency would be 15.8%."]}, "run_times": {"this_property": ["HSE06 single point with band energies (10 atoms, 98 k-points, bands at 5 k-points): 20 s on 16 vCPUs (AMD EPYC).", "r²SCAN single point with independent-particle optics (10 atoms, 100 k-points, 72 bands, k·p interpolation between the k-points): 25 s on 4 vCPUs (AMD EPYC).", "r²SCAN single point with independent-particle optics (10 atoms, 100 k-points, 1 k-point for the optics, 20 empty bands): 8 s on 4 vCPUs (AMD EPYC).", "Together these used 7.5 vCPU-minutes."]}}